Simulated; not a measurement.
{"formula": "ZrO2", "space_group": "P4_2/nmc", "property": "relaxed structure and ground state", "method": {"name": "r²SCAN+D3", "program": "dft", "in_general": "The crystal is relaxed with density functional theory in a plane-wave PAW code, using r²SCAN+D3, with spin. That is r²SCAN, a meta-GGA functional, with the D3(BJ) correction for dispersion forces. DFT starts from a learned potential's guess (PET-MAD or PET-OMat) where that lies near the starting structure, and from the starting structure too where the guess goes far. A few collinear magnetic orders are tried wherever a moment survives, and the relaxation keeps the starting symmetry unless such an order lowers it. All this is at 0 K, for perfectly ordered crystals, without zero-point energy, spin–orbit coupling or a Hubbard U. D3 adds an attraction between pairs of atoms, whose strength goes by their elements and their numbers of neighbours. It is used with Becke–Johnson damping and without its three-body term. D4 has one, but its pair terms differ too, since they depend on charges and have other fitted numbers. In the binding between layers, chains or molecules, that difference outweighed the triples in about half of 38 crystals that we compared. For some elements the pairs' strength can change abruptly with the number of neighbours, which put steps of up to 75 meV per atom in the energies of their measured crystals as we scaled the cells. Such steps turned up with Cr, Mn, Fe, Co, Ni, Ge, Mo, Tc, Ru, Pd, In, Sn, W, Re, Tl and Pb, though seldom with some of them."}, "structure": {"origin_choice": 2, "cell": {"a": 3.593, "c": 5.202}, "sites": [["Zr", "2a", 0.75, 0.25, 0.75], ["O", "4d", 0.25, 0.25, 0.0509]], "relaxed_in": "r²SCAN+D3", "starting_structure": "a calculated one from the Materials Project", "before_relaxation": {"space_group": "P4_2/nmc", "origin_choice": 2, "cell": {"a": 3.6, "c": 5.225}, "sites": [["Zr", "2a", 0.75, 0.25, 0.75], ["O", "4d", 0.25, 0.25, 0.0518]]}}, "values": {"volume_Å3_per_atom": 11.19, "density_g_per_cm3": 6.1, "formation_energy_eV_per_atom": -3.754, "band_gap_eV": 4.6, "least_direct_gap_eV": 4.72, "magnetic_order": "none"}, "notes_on_the_results": {"notes": ["Relaxed ZrO₂: space group P4_2/nmc, 6 atoms in the primitive cell, 11.19 Å³ per atom, 6.10 g/cm³", "Neighbours: Zr has 8 O (4 at 2.07 and 4 at 2.38 Å) [distorted ZrO₈ cube]. O has 4 Zr (2 at 2.07 and 2 at 2.38 Å, the nearest two 120° apart). The shortest Zr–Zr distance is 3.59 Å.", "Formation energy: −3.754 eV per atom, from ω-Zr (space group P6/mmm; r²SCAN+D3 puts this form 16 meV per atom lower than hcp Zr) and O₂ molecules.", "Magnetism: no moments survive from a start with parallel spins.", "Band gap (r²SCAN+D3): 4.60 eV, indirect, from a point near k = (0.22, 0.22, 0) to Γ. The least direct gap is 4.72 eV, at Γ. Here k is in the reciprocal axes of the conventional cell."]}, "run_times": {"this_calculation": ["r²SCAN+D3 single point, 2 runs (6 atoms): 4 s (150 k-points, spin-polarised) and 7 s (576 k-points) on 4 vCPUs.", "r²SCAN+D3 relaxation (6 atoms, 150 k-points, 6 steps): 5 s on 4 vCPUs (AMD EPYC).", "r²SCAN+D3 single point with band energies, 2 runs (6 atoms, 150 k-points): 3 s (bands at 16 k-points) and 5 s (bands at 97 k-points) on 4 vCPUs (Intel Xeon).", "s-dftd3, D3 dispersion energies at several volumes (6 atoms): 1 s on 4 vCPUs (AMD EPYC).", "Together these used 1.7 vCPU-minutes."]}}